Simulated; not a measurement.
{"material": "Sb(0001) on TiSi(210) (FeB structure)", "family": "metal films on silicides and a germanide", "design": {"metal": "Sb(0001)", "substrate": "TiSi(210)"}, "interface": "Sb(0001) on TiSi(210) (FeB structure)", "metal_structure": "α-arsenic", "model": "A clean film on a clean face, at 0 K. It is strained to a common cell with at least six of its atoms to a layer, and never to a smaller one or a multiple of that, even where the two lattices match, so it usually meets the face at many different sites. The work of adhesion is the work to part them, or twice the metal's surface energy if that is less. The contact angle follows from it by the Young–Dupré equation.", "method": "r²SCAN+rVV10 with PAW at 450 eV, in the DFT code. The learned potential PET-MAD searched for the face's reconstruction and the film's placing, and DFT relaxed the lowest that it found, with the ceramic's lower half held and the film's outer layers rigid. There is no dipole correction. Each material's crystal and surface energy, and an insulator's band edges, were calculated once beforehand, and aren't among this design's timed runs.", "check_against_measurements": {"summary": "No measurement of wetting was found for these crystals, so the values are unchecked. On insulating oxides and halides, the same method's changes were 0.73 J/m² off, against 0.84 for predicting none.", "properties": {}}, "warnings": ["To fit the cell, the film is strained by over 7% in one direction, far more than a thick film would hold. The work to part is that strained film's, while the metal's surface energy, which sets the contact angle and caps the work of adhesion, is the unstrained one."], "work_of_adhesion_J_per_m2": 0.6, "work_to_part_J_per_m2": 0.96, "work_to_part_before_sides_relax_J_per_m2": 1.09, "work_to_part_by_PET_MAD_J_per_m2": 0.75, "given_back_as_sides_relax_J_per_m2": {"film": 0.08, "ceramic": 0.05}, "contact_angle_degrees": 0, "metal_surface_energy_J_per_m2": 0.3, "ceramic_surface_energy_mean_of_both_faces_J_per_m2": 1.82, "first_layer_above_highest_ceramic_atom_angstrom": 2.22, "first_layer_to_nearest_ceramic_atom": {"Sb–Si": {"least_angstrom": 2.72, "mean_angstrom": 3.1, "film_atoms": 9, "film_atoms_near_the_least": 3, "near_means_within_angstrom": 0.35}, "Sb–Ti": {"least_angstrom": 2.78, "mean_angstrom": 2.93, "film_atoms": 9, "film_atoms_near_the_least": 8, "near_means_within_angstrom": 0.35}}, "in_the_top_angstrom_of_a_cell_of_the_bare_face": "4 Si and 4 Ti", "area_angstrom2": 145.5, "film_principal_strains": [0.0845, -0.081], "angle_as_laid_between_film_shortest_in_plane_bond_and_face_shortest_repeat_degrees": 15.6, "k_mesh": [3, 2, 1], "crystals": ["TiSi is indexed in Pnma, with a = 6.490 Å, b = 3.627 Å, c = 4.982 Å, as DFT relaxed it. It started from the Materials Project's entry mp-7092, which PET-MAD relaxed first.", "Sb is indexed in R-3m, with a = 4.328 Å, c = 11.344 Å, as DFT relaxed it. It started from the Crystallography Open Database's entry 9009655, which PET-MAD relaxed first."], "structure_relaxed_by_PET_MAD": {"cell_angstrom": [[-9.734, 4.982, 0.0], [-9.734, -9.964, 0.0], [0.0, 0.0, 30.701]], "elements": ["Si", "Si", "Si", "Si", "Si", "Si", "Ti", "Ti", "Ti", "Ti", "Ti", "Ti", "Ti", "Ti", "Ti", "Ti", "Ti", "Ti", "Si", "Si", "Si", "Si", "Si", "Si", "Si", "Si", "Si", "Si", "Si", "Si", "Ti", "Ti", "Ti", "Ti", "Ti", "Ti", "Ti", "Ti", "Ti", "Ti", "Ti", "Ti", "Si", "Si", "Si", "Si", "Si", "Si", "Si", "Si", "Si", "Si", "Si", "Si", "Ti", "Ti", "Ti", "Ti", "Ti", "Ti", "Ti", "Ti", "Ti", "Ti", "Ti", "Ti", "Si", "Si", "Si", "Si", "Si", "Si", "Si", "Si", "Si", "Si", "Si", "Si", "Ti", "Ti", "Ti", "Ti", "Ti", "Ti", "Ti", "Ti", "Ti", "Ti", "Ti", "Ti", "Si", "Si", "Si", "Si", "Si", "Si", "Sb", "Sb", "Sb", "Sb", "Sb", "Sb", "Sb", "Sb", "Sb", "Sb", "Sb", "Sb", "Sb", "Sb", "Sb", "Sb", "Sb", "Sb", "Sb", "Sb", "Sb", "Sb", "Sb", "Sb", "Sb", "Sb", "Sb", "Sb", "Sb", "Sb", "Sb", "Sb", "Sb", "Sb", "Sb", "Sb", "Sb", "Sb", "Sb", "Sb", "Sb", "Sb", "Sb", "Sb", "Sb", "Sb", "Sb", "Sb", "Sb", "Sb", "Sb", "Sb", "Sb", "Sb"], "positions_angstrom": [[-17.789, -4.233, 5.5], [-8.055, 0.749, 5.5], [-8.055, -4.233, 5.5], [-12.922, -3.242, 5.5], [-12.922, -8.224, 5.5], [-3.188, -3.242, 5.5], [-15.284, -4.381, 5.908], [-5.55, 0.601, 5.908], [-5.55, -4.381, 5.908], [-10.418, -3.094, 5.908], [-10.418, -8.076, 5.908], [-10.418, 1.888, 5.908], [-7.527, -6.827, 6.324], [-7.527, 3.137, 6.324], [-7.527, -1.845, 6.324], [-12.394, -0.648, 6.324], [-12.394, -5.629, 6.324], [-2.659, -0.648, 6.324], [-9.824, -0.666, 6.177], [-9.824, -5.647, 6.177], [-9.824, 4.316, 6.177], [-14.692, -1.827, 6.176], [-14.692, -6.809, 6.176], [-4.957, -1.827, 6.176], [-10.755, -4.307, 8.049], [-10.755, -9.289, 8.049], [-10.755, 0.675, 8.049], [-15.622, -3.167, 8.049], [-5.888, 1.815, 8.049], [-5.888, -3.167, 8.049], [-13.062, -3.128, 8.169], [-13.062, -8.11, 8.169], [-3.328, -3.128, 8.169], [-17.929, -4.345, 8.169], [-8.194, 0.637, 8.169], [-8.194, -4.345, 8.169], [-10.189, -1.851, 8.676], [-10.189, -6.833, 8.676], [-10.189, 3.131, 8.676], [-15.056, -0.64, 8.676], [-15.056, -5.622, 8.676], [-5.322, -0.64, 8.676], [-12.492, -0.722, 8.822], [-12.492, -5.704, 8.822], [-2.758, -0.722, 8.822], [-7.625, -6.751, 8.822], [-7.625, 3.213, 8.822], [-7.625, -1.769, 8.822], [-8.557, -8.216, 10.435], [-8.549, 1.754, 10.461], [-8.546, -3.234, 10.468], [-13.422, -4.234, 10.437], [-3.684, 0.741, 10.475], [-13.41, 0.743, 10.468], [-15.736, -3.122, 10.622], [-5.998, 1.86, 10.634], [-5.994, -3.123, 10.636], [-10.865, -4.347, 10.626], [-10.868, -9.336, 10.626], [-10.859, 0.626, 10.637], [-12.805, -1.854, 11.128], [-12.82, -6.818, 11.112], [-3.084, -1.849, 11.109], [-7.948, -5.637, 11.122], [-17.692, -5.62, 11.118], [-7.953, -0.64, 11.092], [-15.123, -0.688, 11.246], [-15.136, -5.667, 11.244], [-5.399, -0.694, 11.273], [-10.26, -1.798, 11.27], [-10.269, -6.787, 11.24], [-10.268, 3.182, 11.243], [-11.188, -3.173, 13.069], [-11.204, -8.154, 13.058], [-11.18, 1.824, 13.046], [-16.065, -4.292, 13.046], [-6.338, 0.693, 13.051], [-6.31, -4.32, 13.052], [-8.627, -8.133, 12.944], [-8.626, 1.844, 13.01], [-8.61, -3.146, 13.024], [-13.489, -4.334, 12.95], [-3.785, 0.674, 13.048], [-13.478, 0.673, 13.035], [-15.533, -1.876, 13.42], [-15.467, -6.821, 13.471], [-5.762, -1.87, 13.482], [-10.636, -0.619, 13.494], [-10.638, -5.617, 13.437], [-0.834, -0.604, 13.44], [-13.032, -1.76, 13.787], [-12.974, -6.727, 13.737], [-3.203, -1.71, 13.72], [-8.14, -5.697, 13.759], [-17.806, -5.719, 13.767], [-8.119, -0.733, 13.673], [-16.304, -1.907, 16.091], [-12.02, -2.381, 16.255], [-17.432, 2.02, 15.818], [-19.686, -5.197, 16.158], [-15.325, -5.865, 16.149], [-20.666, -1.192, 16.174], [-23.05, -8.63, 15.902], [-18.548, -8.848, 15.819], [-23.842, -4.506, 15.876], [-14.489, -3.498, 17.653], [-19.838, 1.067, 17.73], [-15.656, 0.486, 17.542], [-17.731, -6.66, 17.687], [-23.041, -2.28, 17.646], [-18.757, -2.825, 17.534], [-20.894, -9.892, 17.418], [-26.358, -5.518, 17.2], [-22.219, -6.285, 17.462], [-17.714, -0.42, 19.91], [-13.388, -0.974, 19.91], [-9.062, -1.528, 19.91], [-20.959, -3.742, 19.91], [-16.633, -4.295, 19.91], [-12.306, -4.849, 19.91], [-24.204, -7.063, 19.91], [-19.878, -7.616, 19.91], [-15.551, -8.17, 19.91], [-15.912, -1.897, 21.42], [-11.585, -2.45, 21.42], [-16.993, 1.978, 21.42], [-19.156, -5.218, 21.42], [-14.83, -5.771, 21.42], [-20.238, -1.343, 21.42], [-22.401, -8.539, 21.42], [-18.075, -9.092, 21.42], [-23.483, -4.664, 21.42], [-14.109, -3.373, 23.691], [-19.517, 1.056, 23.691], [-15.191, 0.502, 23.691], [-17.354, -6.694, 23.691], [-22.762, -2.266, 23.691], [-18.436, -2.819, 23.691], [-20.599, -10.015, 23.691], [-26.007, -5.587, 23.691], [-21.68, -6.14, 23.691], [-17.714, -0.42, 25.202], [-13.388, -0.974, 25.202], [-9.062, -1.528, 25.202], [-20.959, -3.742, 25.202], [-16.633, -4.295, 25.202], [-12.306, -4.849, 25.202], [-24.204, -7.063, 25.202], [-19.878, -7.616, 25.202], [-15.551, -8.17, 25.202]]}, "structure_relaxed_by_DFT": {"cell_angstrom": [[-9.734, 4.982, 0.0], [-9.734, -9.964, 0.0], [0.0, 0.0, 30.701]], "elements": ["Si", "Si", "Si", "Si", "Si", "Si", "Ti", "Ti", "Ti", "Ti", "Ti", "Ti", "Ti", "Ti", "Ti", "Ti", "Ti", "Ti", "Si", "Si", "Si", "Si", "Si", "Si", "Si", "Si", "Si", "Si", "Si", "Si", "Ti", "Ti", "Ti", "Ti", "Ti", "Ti", "Ti", "Ti", "Ti", "Ti", "Ti", "Ti", "Si", "Si", "Si", "Si", "Si", "Si", "Si", "Si", "Si", "Si", "Si", "Si", "Ti", "Ti", "Ti", "Ti", "Ti", "Ti", "Ti", "Ti", "Ti", "Ti", "Ti", "Ti", "Si", "Si", "Si", "Si", "Si", "Si", "Si", "Si", "Si", "Si", "Si", "Si", "Ti", "Ti", "Ti", "Ti", "Ti", "Ti", "Ti", "Ti", "Ti", "Ti", "Ti", "Ti", "Si", "Si", "Si", "Si", "Si", "Si", "Sb", "Sb", "Sb", "Sb", "Sb", "Sb", "Sb", "Sb", "Sb", "Sb", "Sb", "Sb", "Sb", "Sb", "Sb", "Sb", "Sb", "Sb", "Sb", "Sb", "Sb", "Sb", "Sb", "Sb", "Sb", "Sb", "Sb", "Sb", "Sb", "Sb", "Sb", "Sb", "Sb", "Sb", "Sb", "Sb", "Sb", "Sb", "Sb", "Sb", "Sb", "Sb", "Sb", "Sb", "Sb", "Sb", "Sb", "Sb", "Sb", "Sb", "Sb", "Sb", "Sb", "Sb"], "positions_angstrom": [[-17.789, -4.233, 5.5], [-8.055, 0.749, 5.5], [-8.055, -4.233, 5.5], [-12.922, -3.242, 5.5], [-12.922, -8.224, 5.5], [-3.188, -3.242, 5.5], [-15.284, -4.381, 5.908], [-5.55, 0.601, 5.908], [-5.55, -4.381, 5.908], [-10.418, -3.094, 5.908], [-10.418, -8.076, 5.908], [-10.418, 1.888, 5.908], [-7.527, -6.827, 6.324], [-7.527, 3.137, 6.324], [-7.527, -1.845, 6.324], [-12.394, -0.648, 6.324], [-12.394, -5.629, 6.324], [-2.659, -0.648, 6.324], [-9.824, -0.666, 6.177], [-9.824, -5.647, 6.177], [-9.824, 4.316, 6.177], [-14.692, -1.827, 6.176], [-14.692, -6.809, 6.176], [-4.957, -1.827, 6.176], [-10.755, -4.307, 8.049], [-10.755, -9.289, 8.049], [-10.755, 0.675, 8.049], [-15.622, -3.167, 8.049], [-5.888, 1.815, 8.049], [-5.888, -3.167, 8.049], [-13.062, -3.128, 8.169], [-13.062, -8.11, 8.169], [-3.328, -3.128, 8.169], [-17.929, -4.345, 8.169], [-8.194, 0.637, 8.169], [-8.194, -4.345, 8.169], [-10.189, -1.851, 8.676], [-10.189, -6.833, 8.676], [-10.189, 3.131, 8.676], [-15.056, -0.64, 8.676], [-15.056, -5.622, 8.676], [-5.322, -0.64, 8.676], [-12.492, -0.722, 8.822], [-12.492, -5.704, 8.822], [-2.758, -0.722, 8.822], [-7.625, -6.751, 8.822], [-7.625, 3.213, 8.822], [-7.625, -1.769, 8.822], [-8.581, -8.209, 10.421], [-8.572, 1.757, 10.445], [-8.571, -3.227, 10.457], [-13.446, -4.247, 10.425], [-3.706, 0.732, 10.465], [-13.433, 0.731, 10.462], [-15.756, -3.123, 10.631], [-6.015, 1.864, 10.633], [-6.011, -3.122, 10.649], [-10.885, -4.352, 10.634], [-10.886, -9.34, 10.636], [-10.88, 0.619, 10.648], [-12.854, -1.86, 11.113], [-12.865, -6.821, 11.092], [-3.126, -1.857, 11.095], [-7.997, -5.631, 11.1], [-17.729, -5.615, 11.104], [-7.992, -0.636, 11.08], [-15.164, -0.684, 11.242], [-15.171, -5.657, 11.246], [-5.434, -0.685, 11.254], [-10.296, -1.808, 11.271], [-10.309, -6.803, 11.238], [-10.302, 3.162, 11.23], [-11.234, -3.186, 13.051], [-11.24, -8.158, 13.066], [-11.216, 1.818, 13.04], [-16.106, -4.29, 13.041], [-6.376, 0.692, 13.038], [-6.35, -4.334, 13.047], [-8.674, -8.132, 12.925], [-8.68, 1.846, 12.988], [-8.651, -3.146, 13.017], [-13.543, -4.333, 12.931], [-3.832, 0.662, 13.04], [-13.527, 0.656, 13.024], [-15.576, -1.879, 13.423], [-15.506, -6.823, 13.466], [-5.778, -1.874, 13.436], [-10.648, -0.631, 13.514], [-10.67, -5.622, 13.437], [-0.851, -0.604, 13.404], [-13.059, -1.777, 13.789], [-13.003, -6.726, 13.712], [-3.207, -1.706, 13.712], [-8.173, -5.716, 13.741], [-17.843, -5.72, 13.752], [-8.119, -0.75, 13.657], [-16.284, -1.925, 16.108], [-12.041, -2.325, 16.249], [-17.558, 1.989, 15.798], [-19.761, -5.241, 16.156], [-15.342, -5.895, 16.157], [-20.676, -1.22, 16.174], [-23.043, -8.61, 15.878], [-18.475, -8.785, 15.764], [-23.827, -4.529, 15.841], [-14.519, -3.551, 17.652], [-19.862, 1.072, 17.685], [-15.709, 0.514, 17.492], [-17.771, -6.643, 17.709], [-23.07, -2.318, 17.648], [-18.769, -2.862, 17.505], [-20.815, -9.842, 17.345], [-26.346, -5.552, 17.104], [-22.269, -6.294, 17.494], [-17.713, -0.419, 19.855], [-13.386, -0.973, 19.855], [-9.06, -1.526, 19.855], [-20.958, -3.74, 19.855], [-16.631, -4.294, 19.855], [-12.305, -4.847, 19.855], [-24.202, -7.062, 19.855], [-19.876, -7.615, 19.855], [-15.55, -8.169, 19.855], [-15.91, -1.895, 21.366], [-11.584, -2.449, 21.366], [-16.992, 1.98, 21.366], [-19.155, -5.216, 21.366], [-14.828, -5.77, 21.366], [-20.236, -1.342, 21.366], [-22.4, -8.538, 21.366], [-18.073, -9.091, 21.366], [-23.481, -4.663, 21.366], [-14.108, -3.371, 23.637], [-19.515, 1.057, 23.637], [-15.189, 0.503, 23.637], [-17.352, -6.693, 23.637], [-22.76, -2.264, 23.637], [-18.434, -2.818, 23.637], [-20.597, -10.014, 23.637], [-26.005, -5.586, 23.637], [-21.679, -6.139, 23.637], [-17.713, -0.419, 25.147], [-13.386, -0.973, 25.147], [-9.06, -1.526, 25.147], [-20.958, -3.74, 25.147], [-16.631, -4.294, 25.147], [-12.305, -4.847, 25.147], [-24.202, -7.062, 25.147], [-19.876, -7.615, 25.147], [-15.55, -8.169, 25.147]]}, "work_of_adhesion_is_capped": "The calculated work to part is larger than the metal's own work of cohesion, so the work of adhesion is the latter. The work to part is the interface's, and a margin of under about 0.1 J/m² doesn't settle which would break first.", "run_times": ["search of a film's placings with PET-MAD (150 atoms): 89 s on 16 vCPUs (AMD EPYC).", "r²SCAN+rVV10 relaxation of a slab, 5 runs (54 to 150 atoms): 35 to 203 s each on 16 vCPUs (AMD EPYC)."]}